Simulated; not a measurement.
{"formula": "YNi3Al2", "space_group": "P6/mmm", "property": "electric field gradients and quadrupole couplings", "method": {"name": "r²SCAN", "program": "our DFT code", "known_error": "In our tests on 74 crystals, 83 quadrupole couplings of various elements lay typically 10% from the measured ones, and within 25% four times in five, though small ones can be far off."}, "notes": ["The gradients are for atoms at rest. Vzz is the tensor's principal value of largest size. A coupling is the size of eQVzz/h, for the isotope's tabulated quadrupole moment Q (Stone, IAEA, INDC(NDS)-0833, 2021).", "The gradient at Ni is less sure than the known error says. In our repeats of gradients over 0.3 × 10²¹ V/m² that passed our other checks, our DFT code's and VASP's sizes differed by over a quarter at 17 of 48 sites of Ni and 12 of 44 of Ir, against 4% of all others."], "caution": "Some of these results are doubtful; see the notes after them.", "structure": {"cell": {"a": 5.198, "c": 3.758}, "sites": [["Y", "1a", 0, 0, 0], ["Ni", "3g", 0.5, 0, 0.5], ["Al", "2c", "1/3", "2/3", 0]], "relaxed_in": "r²SCAN", "starting_structure": "a calculated one from the Alexandria database"}, "values": {"sites": {"Y": {"Vzz_1e21_V_per_m2": 1.82, "asymmetry": 0.0}, "Ni": {"Vzz_1e21_V_per_m2": 1.41, "asymmetry": 0.65, "isotope": "61Ni", "quadrupole_coupling_size_MHz": 5.53, "highest_NQR_line_MHz": 2.95}, "Al": {"Vzz_1e21_V_per_m2": -2.37, "asymmetry": 0.0, "Vzz_axis": "along c", "isotope": "27Al", "quadrupole_coupling_size_MHz": 8.41, "highest_NQR_line_MHz": 2.52}}}, "ground_state": {"method": "r²SCAN", "program": "our DFT code", "energy_above_hull_meV_per_atom": 13, "magnetic_order": "none"}, "notes_on_the_results": {"notes": ["By Löwdin's projections, Al's p orbital along the axis of Vzz holds 0.91 electrons, and the two across it 0.82 each on average. These counts move charge from anions to cations, so they compare only between sites with like neighbours, and to about 0.03 electron. In our tests an imbalance of under 0.2 electron followed the gradient poorly.", "At Y and Ni, a coarser mesh of k-points may change the gradient by up to a quarter, or by 0.04 × 10²¹ V/m² where it is small.", "The remaining notes are on the crystal's structure and ground state.", "The crystal lies 13 meV per atom above another structure of this formula, one built by analogy with a form of YNi₃Ga₂, in space group P6/mmm too but with its atoms arranged differently."]}, "run_times": {"this_property": ["Our DFT code, r²SCAN single point with electric field gradients, 2 runs (6 atoms): 18 s (2,448 k-points) and 28 s (5,632 k-points) on 4 vCPUs (AMD EPYC).", "Our DFT code, r²SCAN single point (6 atoms, 1,300 k-points): 14 s on 4 vCPUs (AMD EPYC).", "Together these used 4.0 vCPU-minutes."]}}